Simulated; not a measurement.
{"property": "capture of carriers at a defect's level", "host": "hexagonal La₂O₃", "formula": "La2O3", "space_group": "P-3m1", "defect": "Ni on a site of La", "symbol": "Ni_La", "level": "(+1/0)", "series": ["Capture at the levels of Ni_La in hexagonal La₂O₃", "Capture at the (+1/0) level of Ni_La in hexagonal La₂O₃, alone and with a neighbouring defect", "Capture at the (+1/0) level of defects on a site of La in hexagonal La₂O₃", "Capture at the (+1/0) level of Ni on a cation's site, in several hosts"], "method": "Every value is calculated by DFT, and not measured, in our plane-wave PAW DFT code. Each is under its method's name: the screened hybrid HSE06; DD-r²SCAN, which is r²SCAN with a share of 1/ε∞ = 0.225 of unscreened exact exchange; the middle-range hybrid HISS; or plain r²SCAN, whose gap is too narrow. The cell has 120 sites, on r²SCAN's lattice, with one mean-value k-point and smooth cutoffs centred on 510 eV (HSE06 and HISS) and 540 eV (DD-r²SCAN and r²SCAN). Each charge's start came from a search of many sites, shapes and spins in r²SCAN and HSE06. HSE06 relaxed those starts. To find two states that a downhill path joins, one charge's structure is then given the other charge and relaxed. Each method relaxed both states at those spins, and followed each along the line through the minima, with closed shells kept unpolarised. Lower electronic states were searched for at both minima's structures, and not at the other points. The points take a looser SCF tolerance than the default, which moved a test's energy by under 0.2 meV. Where the carrier leaves its orbital on the defect, the difference of the two curves is extended as a straight line. Levels have Kumagai and Oba's correction (Phys. Rev. B 89, 195205), and count from that method's own band edges. The ions beyond the cell are added, as a second vibration that a point charge displaces, to the relaxation energies, Huang–Rhys factors, light, barriers and cross-sections. Cross-sections follow Alkauskas, Yan and Van de Walle (Phys. Rev. B 90, 075202), on each method's anharmonic curves. All take HSE06's electron–phonon coupling with the bands within 26 meV of the edge, uncorrected for the cell's charge, and a point charge's Sommerfeld factor at HSE06's harmonic mean mass. That analysis is by our own code. There is no spin–orbit coupling, dispersion term, vibrational entropy or narrowing of the gap by vibrations.", "lab_check": {"result": "This kind missed most of the marks that were set before it was compared with measurements. Only its levels passed. The figures are HSE06's, mostly for Si, Ge and GaN, and no gate oxide or silicon nitride was checked.", "levels": "Passed in HSE06 and DD-r²SCAN, and missed in the other two. 55 of 57 were found, and missed by 0.13 eV on average (10% of the gap), and by up to 0.67. DD-r²SCAN's missed by 0.13, HISS's by 0.18 and r²SCAN's by 0.28. Differences within a host missed by 0.14 eV, which is 90% of their mean size, though those over 0.2 eV had the right sign in 93% of pairs. The only three in oxides (Ga₂O₃ and ZnO) were all about 0.4 eV too shallow (34 to 71% of their depth). HSE06's gaps of GaN and AlN are 8% too narrow, and the other hybrids' 5 to 16% too wide. Oxides' gaps may be further off.", "relaxation_energies": "Missed. 20 were too large by 0.17 eV on average (53% of the measured mean), as an offset and not a factor, and the other hybrids' were larger still. In GaN about 0.07 eV of that comes from how the measured ones are defined. Changes within a host were good to 28%, and those over 0.1 eV had the right sign in 96% of pairs. Ten phonon energies were 37% too low, largely as they leave out the ions beyond the cell.", "light": "Missed. All 16 energies were too low, by 0.45 eV on average (17%; DD-r²SCAN's missed by 12% and HISS's by 11%) and by up to 1.3 in ZnO, though changes over 0.2 eV within a host all had the right sign. Ten widths in GaN were within 11% on average, but their order was unreliable.", "cross_sections": "Missed badly. 30 of 44 got a value. The 16 that release under three times their relaxation energy were off by a median factor of 10, and by up to 10⁵. The other 14 were off by a median factor of about 6,000, and by up to 10¹⁰ or more, nearly all too low, as were all 7 at attractive centres.", "barriers": "Missed. The cross-sections' own had a value for only 11, which missed by 0.02 eV on average, or as much as their size. Of the 16 classical barriers on the curves, 8 were under 0.1 eV, and the rest were 0.12 to 2.3 eV. So a high barrier or a small cross-section here doesn't show that the real capture is slow."}, "known_error": "A random sample, of 69 levels of 25 defects, was repeated in HSE06 in a cell about twice as large, at one k-point. In gaps over 2 eV the levels moved by 0.3% of the gap on average, the relaxation energies by 1.5% of their mean and the barriers by 5% of theirs. In narrower gaps those were 1.3%, 7% and 27%, the last mostly in a few cases. Cross-sections typically moved under twofold, but at worst by over 10⁵ (in Ge). By the later, fuller set of those repeats, about one in nine distances between the minima, and one in seven Huang–Rhys factors, moved by 10% or more. Searching 26 crossings in all coordinates changed their barriers by about 20% of their mean, and lowered 5 by over 0.1 eV. In a small cell, VASP's HSE06 repeated 172 sums of the two relaxation energies to 0.3% of their mean in the wider gaps, and to 0.5% in the narrower. In one more it ended in another electronic state, and was 55% higher. A barrier that rests on an extended curve is rough. Searching 47 defects again, with three times the random moves, found a state that was over 0.1 eV lower at 5 of their 154 stable charges (3%), all in oxides.", "definitions": "Q is the mass-weighted distance along the straight line from the higher charge's minimum (x = 0) to the lower's (x = 1). A charge's relaxation energy is its energy at the other's structure above its own minimum. Its phonon energy is from the cell's curvature along Q about that minimum, and its Huang–Rhys factor counts the phonons in its relaxation. A barrier on the curves is the least classical energy at which the two states meet, with the carrier at its band's edge. Tunnelling or a crossing off the line can make a real activation energy far lower, and a repulsive centre's field adds to it. Marcus's is (released − λ)²/4λ, for the mean relaxation energy λ, where the two are within twofold. A capture is inverted if it releases more than the final charge's relaxation energy. Light's energies are vertical ones, between the level and that band's edge. They're given where they lie in the gap and both charges keep the carrier on the defect, and don't show that it glows. A width is at half height, for a Gaussian. It takes one vibration along the line for all those in the cell, and so is narrower than they would give wherever soft and stiff ones both take part. A cross-section is for direct capture by many phonons alone, into one final structure, and is the coefficient over √(3kT/m), with the density-of-states mass. It leaves out capture through excited or hydrogen-like states, other vibrations, Auger capture and light, so a real one can be far larger. The carrier is taken to be in its band, though many oxides trap holes by themselves. A host's atom between the sites, with an empty site beside it, has sometimes just swung aside by about 1 Å, with its bonds whole. A small v is a vacancy.", "notes_with_values_in_HSE06_unless_they_name_another_method": ["In this host HSE06 traps a hole with no defect, about 0.29 eV from its band's edge. So a defect binds one only by as much as its level is deeper than that.", "Some of these results are doubtful; see the notes after them."], "band_gap_eV": {"HSE06": 5.24, "DD-r²SCAN": 6.03, "HISS": 5.89, "r²SCAN": 4.23}, "level_above_valence_band_eV": {"HSE06": 0.7, "DD-r²SCAN": 1.24, "HISS": 1.26, "r²SCAN": 0.22}, "distance_between_the_minima_u½Å": {"HSE06": 3.62, "DD-r²SCAN": 3.58, "HISS": 3.62, "r²SCAN": 1.94}, "longest_move_of_an_atom_Å": {"HSE06": 0.25, "DD-r²SCAN": 0.23, "HISS": 0.24, "r²SCAN": 0.1}, "part_of_each_relaxation_energy_from_ions_beyond_the_cell_eV": 0.31, "states": [{"charge": 1, "net_spin_μB": 4, "structure_in_HSE06": "One Ni lies 0.75 Å from a 7-fold site of La, with 4 O at 1.86 to 1.92 Å.", "relaxation_is_a_rough_one_from_an_extended_curve_in": "HSE06 and r²SCAN", "relaxation_energy_eV": {"HSE06": 0.97, "DD-r²SCAN": 1.06, "HISS": 1.14, "r²SCAN": 0.53}, "phonon_energy_meV": {"HSE06": 21, "DD-r²SCAN": 23, "HISS": 23, "r²SCAN": 22}, "Huang_Rhys_factor": {"HSE06": 36.0, "DD-r²SCAN": 38.0, "HISS": 41.0, "r²SCAN": 15.0}}, {"charge": 0, "net_spin_μB": 3, "structure_in_HSE06": "One Ni lies 0.80 Å from a 7-fold site of La, with 4 O at 1.86 to 1.94 Å.", "relaxation_energy_eV": {"HSE06": 1.16, "DD-r²SCAN": 1.2, "HISS": 1.25, "r²SCAN": 0.65}, "phonon_energy_meV": {"HSE06": 24, "DD-r²SCAN": 25, "HISS": 26, "r²SCAN": 28}, "Huang_Rhys_factor": {"HSE06": 40.0, "DD-r²SCAN": 40.0, "HISS": 41.0, "r²SCAN": 17.0}}], "electron_capture": {"reaction": "Ni_La(+1) + e⁻ → Ni_La(0)", "centre": "attractive", "energy_released_eV": {"HSE06": 4.54, "DD-r²SCAN": 4.79, "HISS": 4.64, "r²SCAN": 4.0}, "barrier_rests_on_an_extended_curve_in": "HSE06, DD-r²SCAN, HISS and r²SCAN", "barrier_on_the_curves_eV": {"HSE06": "over 2.5", "DD-r²SCAN": "over 2.5", "HISS": "over 2.5", "r²SCAN": "over 2.5"}, "Marcus's_barrier_eV": {"HSE06": "over 2.5", "DD-r²SCAN": "over 2.5", "HISS": 2.47, "r²SCAN": "over 2.5"}, "emitted_light_eV": {"HSE06": 3.38, "DD-r²SCAN": 3.59, "HISS": 3.39, "r²SCAN": 3.35}, "its_width_at_0_K_eV": {"HSE06": 0.47, "DD-r²SCAN": 0.48, "HISS": 0.48, "r²SCAN": 0.42}, "absorbed_light_that_frees_the_carrier_eV": {"DD-r²SCAN": 5.85, "HISS": 5.78}, "doubts_on_the_cross_section": "In HSE06 the capture releases over three times its relaxation energy, where one vibration gives far too little, and other routes usually take over. An attractive centre often captures much faster through its hydrogen-like states.", "direct_multiphonon_cross_section_at_300_K_cm²": {"HSE06": "under 1e-24", "DD-r²SCAN": "under 1e-24", "HISS": "under 1e-24", "r²SCAN": "under 1e-24"}, "in_HSE06": {"coupling_eV_per_u½Å": 0.0071, "coupling_taken_at": "Ni_La(+1)", "Sommerfeld_factor_at_300_K": 6.4}}, "hole_capture": {"reaction": "Ni_La(0) + h⁺ → Ni_La(+1)", "centre": "neutral", "energy_released_eV": {"HSE06": 0.7, "DD-r²SCAN": 1.24, "HISS": 1.26, "r²SCAN": 0.22}, "barrier_rests_on_an_extended_curve_in": "HSE06, DD-r²SCAN, HISS and r²SCAN", "barrier_on_the_curves_eV": {"HSE06": 0.02, "DD-r²SCAN": 0.01, "HISS": 0.0, "r²SCAN": 0.05}, "Marcus's_barrier_eV": {"HSE06": 0.03, "DD-r²SCAN": 0.0, "HISS": 0.0, "r²SCAN": 0.06}, "emitted_light_eV": {"DD-r²SCAN": 0.18, "HISS": 0.11}, "absorbed_light_that_frees_the_carrier_eV": {"HSE06": 1.86, "DD-r²SCAN": 2.44, "HISS": 2.5, "r²SCAN": 0.88}, "direct_multiphonon_cross_section_at_300_K_cm²": {"HSE06": 4.7e-15, "DD-r²SCAN": 9e-15, "HISS": 1e-14, "r²SCAN": 6.3e-16}, "its_range_among_the_hybrids_in_decades": 0.3, "in_HSE06": {"coupling_eV_per_u½Å": 0.014, "coupling_taken_at": "Ni_La(+1)", "Sommerfeld_factor_at_300_K": 1.0, "coefficient_at_300_K_cm³_per_s": 3.7e-08, "cross_section_cm²": {"150 K": 6.2e-15, "450 K": 3.9e-15}, "its_activation_energy_near_300_K_eV": -0.01}}, "agreement_between_methods": {"the_level_lies": {"in the gap's lower half": "HSE06, DD-r²SCAN, HISS and r²SCAN"}, "the_lower_barrier_on_the_curves_is": {"the hole's": "HSE06, DD-r²SCAN, HISS and r²SCAN"}, "the_electron's_capture_is": {"inverted": "HSE06, DD-r²SCAN, HISS and r²SCAN"}, "the_hole's_capture_is": {"not inverted": "HSE06 and r²SCAN", "inverted": "DD-r²SCAN and HISS"}, "range_of_λ_among_the_hybrids_as_percent_of_its_mean": 12}, "atoms_in_HSE06": {"orbital_that_takes_the_carrier": "By Löwdin's projections at x = 0.5 and one k-point, which can make like atoms differ, it has 71% on O5 (mostly p) and 6% on La8 (mostly d), and 7% on the half of the atoms that is furthest from the defect.", "bonds_and_near_distances_that_change_most_Å_from_+1_to_0": ["La8–O5 2.668 → 2.393", "O2–O5 3.02 → 3.24", "O1–O5 3.02 → 3.24", "Ni1–O5 3.34 → 3.56", "O5–La4 2.745 → 2.557", "O5–La5 2.746 → 2.557", "La6–O6 2.711 → 2.828", "La7–O7 2.711 → 2.827", "La8–O8 2.315 → 2.431"], "columns": "atom | place at x = 0, in Å from the defect's middle | move to x = 1, in Å | moments at x = 0 and 1, in μB | Bader charges likewise", "nearest_atoms": ["Ni1 | 0.00 0.00 0.00 | 0.00 -0.02 -0.05 | 2.07 2.06 | 1.52 1.52", "O1 | 1.58 0.96 0.18 | 0.03 -0.05 -0.09 | 0.26 0.23 | -1.28 -1.29", "O2 | -1.58 0.96 0.18 | -0.03 -0.05 -0.09 | 0.26 0.23 | -1.28 -1.29", "O3 | 0.00 -1.86 0.13 | 0.00 -0.01 -0.04 | 0.22 0.23 | -1.30 -1.29", "O4 | 0.00 0.00 -1.92 | 0.00 -0.01 -0.06 | 0.16 0.15 | -1.32 -1.32", "O5 | 0.00 2.38 2.33 | 0.00 0.25 -0.01 | 0.82 0.00 | -0.88 -1.44", "La1 | -1.99 1.14 -2.44 | -0.01 -0.01 -0.01 | 0.00 0.00 | 2.14 2.14", "La2 | 1.99 1.14 -2.44 | 0.01 -0.01 -0.01 | 0.00 0.00 | 2.14 2.14", "La3 | 0.00 -2.29 -2.45 | 0.00 -0.02 -0.01 | 0.00 0.00 | 2.15 2.14", "O6 | -2.29 -1.30 2.38 | 0.02 -0.04 -0.04 | 0.00 0.00 | -1.44 -1.44", "O7 | 2.29 -1.30 2.38 | -0.02 -0.04 -0.04 | 0.00 0.00 | -1.44 -1.44", "La4 | -1.98 3.39 0.72 | 0.09 -0.05 0.03 | 0.01 0.01 | 2.15 2.15", "La5 | 1.98 3.39 0.72 | -0.09 -0.05 0.03 | 0.01 0.01 | 2.15 2.15", "La6 | -2.01 1.03 3.75 | 0.04 0.08 -0.01 | 0.00 0.00 | 2.16 2.15", "La7 | 2.01 1.03 3.75 | -0.04 0.08 -0.01 | 0.00 0.00 | 2.16 2.15", "La8 | 0.00 4.62 3.79 | 0.00 -0.08 -0.01 | 0.03 0.00 | 2.13 2.13", "O8 | 0.00 6.86 4.38 | 0.00 0.03 0.02 | 0.02 0.00 | -1.39 -1.41"]}, "curves_in_HSE06": {"columns": "x | Q in u½Å | the cell's energy in eV above its own minimum, of Ni_La(+1) | of Ni_La(0). Brackets mark a point that the curve leaves out, as one charge's electrons are changing their state there or before it, and a dash one that wasn't obtained.", "points": ["-1.89 | -6.84 | 2.600 | –", "-1.38 | -5.01 | 1.399 | (3.659)", "-0.91 | -3.28 | 0.601 | 2.855", "-0.44 | -1.61 | 0.144 | 1.704", "0.00 | 0.00 | 0.000 | 0.851", "0.25 | 0.91 | 0.044 | 0.490", "0.50 | 1.81 | 0.173 | 0.223", "0.75 | 2.72 | 0.375 | 0.057", "1.00 | 3.62 | (0.597) | 0.000", "1.39 | 5.05 | (0.765) | 0.152", "1.78 | 6.43 | – | 0.616", "2.15 | 7.80 | – | 1.416", "2.54 | 9.19 | – | 2.616"]}, "host_crystal": {"primitive_cell_Å": ["3.9352 0.0000 0.0000", "-1.9676 3.4080 0.0000", "0.0000 0.0000 6.1270"], "supercell_matrix": [[2, 4, 0], [2, -2, 0], [-1, -2, -2]], "nearest_image_Å": 13.6, "means_over_directions_in_r²SCAN": {"optical_permittivity": 4.45, "static_permittivity": 26.2, "mean_longitudinal_optical_phonon_meV": 64}, "masses_of_one_band_and_valley_in_HSE06": {"electron": {"density_of_states": 1.0, "harmonic_mean": 1.0}, "hole": {"density_of_states": 2.3, "harmonic_mean": 1.9}}}, "notes_on_the_results": {"notes_with_values_in_HSE06_unless_they_name_another_method": ["The search for starts, in HSE06 or r²SCAN, met a state well under its own lowest Ni_La(+1), at this charge or another, in which the host had rearranged further or another defect had formed. That state wasn't taken as a start.", "With no defect, this host traps two holes in HSE06 as an O–O bond, and this level is little deeper than that, if at all. "]}, "run_times": ["HSE06 relaxation and search for lower electronic states in our DFT code, 3 runs (120 atoms): 34 to 51 s each on one H100.", "HSE06 in our DFT code: both charges' relaxations, the points of both curves, and the searches for lower electronic states (120 atoms): 315 s on one H100.", "HSE06 relaxation of the perfect supercell, and band edges in the primitive cell, in our DFT code (120 atoms): 19 s on one H200.", "HSE06 electron–phonon couplings with the band edges in our DFT code (120 atoms): 260 s on one H100.", "DD-r²SCAN in our DFT code: both charges' relaxations, the points of both curves, and the searches for lower electronic states (120 atoms): 360 s on one H100.", "DD-r²SCAN relaxation of the perfect supercell, and band edges in the primitive cell, in our DFT code (120 atoms): 19 s on one H200.", "HISS in our DFT code: both charges' relaxations, the points of both curves, and the searches for lower electronic states (120 atoms): 353 s on one H100.", "HISS relaxation of the perfect supercell, and band edges in the primitive cell, in our DFT code (120 atoms): 31 s on one H200.", "r²SCAN in our DFT code: both charges' relaxations, the points of both curves, and the searches for lower electronic states (120 atoms): 1,420 s on 32 vCPUs (AMD EPYC 9755).", "r²SCAN relaxation of the perfect supercell, and band edges in the primitive cell, in our DFT code (120 atoms): 18 s on 32 vCPUs (AMD EPYC)."]}